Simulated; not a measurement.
{"formula": "La4SbTeSe2", "space_group": "Imma", "property": "electric field gradients and quadrupole couplings", "method": {"name": "r²SCAN+rVV10", "program": "dft", "known_error": "In our tests on 74 crystals, 83 quadrupole couplings of various elements lay typically 10% from the measured ones, and within 25% four times in five, though small ones can be far off."}, "notes": ["Spin–orbit coupling is left out, which can move the gradients at and beside Sb and Te. In our tests it moved some heavy elements' by next to nothing, and Bi's in Bi₂Se₃ by over half."], "caution": "Some of these results are doubtful; see the notes after them.", "values": {"sites": null}, "structure": {"cell": {"a": 8.862, "b": 8.925, "c": 12.584}, "sites": [["La", "8h", 0, 0.0159, 0.7455], ["La", "8i", 0.241, 0.25, 0.5078], ["Sb", "4a", 0, 0, 0], ["Te", "4c", 0.25, 0.25, 0.25], ["Se", "4b", 0, 0, 0.5], ["Se", "4d", 0.25, 0.25, 0.75]], "relaxed_in": "r²SCAN+rVV10", "starting_structure": "a calculated one from the Alexandria database"}, "ground_state": {"method": "r²SCAN+rVV10", "program": "dft", "energy_above_hull_meV_per_atom": 16, "magnetic_order": "none"}, "notes_on_the_results": {"notes": ["The gradients are for atoms at rest. Vzz is the tensor's principal value of largest size, in 10²¹ V/m², and η its asymmetry. C_Q is the size of eQVzz/h, for ¹²¹Sb, which has spin 5/2 and Q = −543 mb (Stone, IAEA, INDC(NDS)-0833, 2021). A site's number counts its element's sites in the structure's order. None is given as a value, since a gradient at Sb didn't settle.", "The gradient at Sb didn't settle, since its Vzz of about −1.04 changes by 0.43 on a coarser mesh of k-points.", "Vzz at other sites: La1 −2.52, La2 +2.69, Te −3.12, Se1 −1.13, Se2 −1.11.", "At another element's site that isn't called unsure, a coarser mesh of k-points may change the gradient by up to a quarter, or by 0.04 × 10²¹ V/m² where it is small."]}, "run_times": {"this_property": ["r²SCAN+rVV10 single point with electric field gradients, 2 runs (16 atoms): 34 s (7×7×7 k-mesh) and 41 s (192 k-points) on 16 vCPUs (Intel Xeon)."]}}